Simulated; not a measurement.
{"step": "AlH(CH3)2* → AlH(CH3)* + CH3*", "covered_by": "Sc*, 12 in the cell, or 10.3 a nm²", "face": "Al₃Sc(111)", "about": "Part of a network of reactions for the thermal atomic layer deposition of Al3Sc on itself. The slab was cut from the crystal at rev-vdW-DF2's lattice (a = 4.094 Å), and is 7.3 Å thick, with its lowest 50% of atoms held and Al and Sc outermost. In rev-vdW-DF2 it had the lowest surface energy of 9 endings of 5 low-index faces that aren't polar, each in its smallest cell, at chemical potentials midway between those of the film's equilibria with its two neighbouring solids. In rev-vdW-DF2's tests of this slab with Cl, CO and an adatom, a finer k-mesh than the energies' moved an energy of adsorption by up to 0.03 eV (2.3%), a wider cell (where the site was the same) by 0.04 eV (2.8%), and more held layers by 0.11 eV (7.6%), where the percentages are of those energies' mean size.", "method": "Plane-wave PAW DFT in our DFT code. rev-vdW-DF2 made the structures and vibrations, from starts that learned potentials proposed, and r²SCAN+rVV10, optB88-vdW and RPBE are single points on those structures. optB88-vdW is close kin to rev-vdW-DF2, so their agreement shows little. RPBE has no dispersion, so it binds large fragments too weakly, to the slab and to each other. A star marks what is adsorbed. Energies are electronic, with no zero-point energy unless they say so. PET-MAD ran with D3 dispersion. The slab is Al48Sc16, with its lowest 32 atoms held, in a cell of 1.16 nm² by 27.5 Å, with a dipole correction. Its k-mesh is 2×2 shifted for structures and 3×3 shifted for energies, which are extrapolated from a Gaussian smearing of 0.2 eV. Each energy had a search for lower electronic states. rev-vdW-DF2's also tested for a magnet, and the other methods have spin only where it found one. But r²SCAN+rVV10, which favours magnets, was tried with spin on this layer in any case. In a bond or a structure the slab's atoms are marked (s) and the layer's (l), and z is from the slab's highest atom under the layer alone. Atoms count as bonded within 1.22 times the sum of their covalent radii plus 0.1 Å, and hollows of different stacking aren't told apart. Wavenumbers are with the slab held still, so by the reduced mass the stretch of a bond to one of its atoms is too low, by up to about half where that atom is much the lighter. The layer is held still too, so the stretch of a heavy atom's bond to one of its light atoms can be several times too low. The layer serves as the surface. Its atoms stay near their places in the lowest arrangement found in which all touch the slab, and none of the slab's moves by over about 1.8 Å. Each energy is taken against that layer alone. Whatever the equation names is added to the whole layer. Whether such a layer would form, or last at a process's temperature, isn't tested here. Each reactant and product is at its lowest found, in a cell of its own with the whole layer.", "the_layer_alone_in_rev-vdW-DF2": {"copies_by_their_bonds": {"Sc to 3 Al": 8, "Sc to 1 Sc": 4}, "contacts_of_bonding_length_between_copies": {"Sc–Sc": 36}}, "search": "The learned potential PET-MAD began 18 scans and 40 guesses with the bonds half made, and refined the lowest. DFT tried 3 of its lowest paths, and a lower one may exist. Moves between sites are taken to be faster than the step.", "known_errors": ["Against 15 barriers of small molecules on Ru, Rh, Ir and NiAl, derived from measurements (three are those of functionals that match molecular beams, one of them RPBE), the mean absolute error was 0.41 eV (46% of the mean size) in rev-vdW-DF2, 0.50 (55%) in r²SCAN+rVV10, 0.35 (39%) in optB88-vdW and 0.16 (18%) in RPBE. On average rev-vdW-DF2 put the 7 from the gas 0.56 eV (77%) too low, the 5 splittings on the surface 0.29 eV (31%) too low and the 3 recombinations 0.28 eV (22%) too high. In rev-vdW-DF2, 29 differences between them of over 0.2 eV (0.87 on average) were 58% off, and 86% had the right sign. So rev-vdW-DF2 missed our pass mark (0.2 eV and 25%, with differences under 50% off and 85% right in sign). RPBE met it. Trends between faces are barely tested. No measured case had a halogen, a precursor or a large ligand, or was on Mo or a silicide.", "In all 26 whole reactions that were checked against tabulated enthalpies (of metal halides, carbonyls and RuO₄), all four methods put the way from the gaseous precursor to the film too far uphill, by a mean 1.6 to 1.9 eV a molecule (47% to 57% of the mean size). Their spread doesn't show this error, and how it's shared among the steps is unknown.", "That check is of clean faces. Among spectators only two values were checked, water's binding among O on Ru and CO's barrier to burning among O on Rh (with 0.44 of a layer, against the measured 0.5), and the mean absolute error was 0.18 eV (20% of the mean size) in rev-vdW-DF2, 0.33 (37%) in r²SCAN+rVV10, 0.18 (21%) in optB88-vdW and 0.27 (30%) in RPBE. These are too few for a pass.", "A lower arrangement may exist. A fragment that is no step's reactant has seldom had such a start.", "Of 161 random states and tops on covered faces, a search twice as long from another seed found one lower by over 0.1 eV for 29 (18%), by 1.12 eV at most, and only a higher one for 25. It found one for 1 of the 2 that had none.", "In 14 random cases with no spin in the narrower cells, VASP's r²SCAN+rVV10 gave the saddles' heights over their two ends within 0.008 eV of this program's on average (1.0% of their mean size), and 0.04 eV at worst."], "outcome": "The top is a saddle that was converged on DFT's forces, with a negative curvature along its mode. DFT relaxations from its two sides gave the structures before and after it. Those could stop at 0.05 eV/Å, so either may be a shelf and no true minimum.", "top_above_the_reactants_eV": {"covered": {"rev-vdW-DF2": 0.18, "r²SCAN+rVV10": 0.32, "optB88-vdW": 0.2, "RPBE": 0.39, "range": "0.21 eV, 77% of their mean size (0.14 eV without RPBE)"}}, "top_above_the_free_molecule_eV": {"covered": {"rev-vdW-DF2": -2.49, "r²SCAN+rVV10": -2.63, "optB88-vdW": -2.49, "RPBE": -1.58, "range": "1.05 eV, 46% of their mean size (0.14 eV without RPBE)", "signs": "agree"}, "clean": {"rev-vdW-DF2": -1.17, "r²SCAN+rVV10": -1.28, "optB88-vdW": -1.17, "RPBE": -0.45}}, "top_above_the_products_eV": {"covered": {"rev-vdW-DF2": 0.41, "r²SCAN+rVV10": 0.51, "optB88-vdW": 0.42, "RPBE": 0.37, "range": "0.14 eV, 33% of their mean size (0.10 eV without RPBE)"}}, "reaction_energy_eV": {"covered": {"rev-vdW-DF2": -0.22, "r²SCAN+rVV10": -0.18, "optB88-vdW": -0.23, "RPBE": 0.02, "range": "0.25 eV, 154% of their mean size (0.05 eV without RPBE)", "signs": "too near zero to tell"}}, "rise_of_the_top_from_the_clean_face_eV": {"rev-vdW-DF2": -1.31, "r²SCAN+rVV10": -1.35, "optB88-vdW": -1.32, "RPBE": -1.13, "range": "0.22 eV, 17% of their mean size (0.04 eV without RPBE)", "signs": "agree"}, "rates": {"about": "By transition-state theory, at kT/h over the highest in free energy of the top and the two sides, with no tunnelling, diffusion or count of equivalent paths. Where two fragments meet, a constant is per site, and is to be multiplied by both coverages. The adsorbate's atoms vibrate harmonically on a rigid slab, with imaginary modes and those under 50 cm⁻¹ raised to that, which understates the entropy of what is loosely bound. They leave out the layer's own vibrations and the entropy of its arrangements.", "°C": [200, 300, 400], "forward": {"rev-vdW-DF2_zero_point_change_to_the_top_eV": -0.08, "rev-vdW-DF2_prefactor_over_the_top_at_300_°C_per_s": "2.1e+13", "log10_rate_constant_per_s": {"rev-vdW-DF2": [12.2, 12.4, 12.6], "r²SCAN+rVV10": [10.7, 11.2, 11.5], "optB88-vdW": [12.1, 12.3, 12.5], "RPBE": [10.0, 10.6, 11.0], "range": [2.2, 1.8, 1.6], "range_without_RPBE": [1.5, 1.2, 1.1]}}, "backward": {"rev-vdW-DF2_zero_point_change_to_the_top_eV": -0.02, "rev-vdW-DF2_prefactor_over_the_top_at_300_°C_per_s": "2.1e+13", "log10_rate_constant_per_s": {"rev-vdW-DF2": [9.2, 9.9, 10.4], "r²SCAN+rVV10": [8.1, 9.0, 9.7], "optB88-vdW": [9.0, 9.8, 10.3], "RPBE": [9.5, 10.2, 10.7], "range": [1.4, 1.2, 1.0], "range_without_RPBE": [1.1, 0.9, 0.7]}}, "from_the_gas": {"about": "Of an ideal gas that is trapped at every collision, and then either leaves or takes this step, on 15 sites a nm².", "collisions_per_site_and_s_at_10_Pa": [11000.0, 9600.0, 8900.0], "log10_chance_per_collision": {"rev-vdW-DF2": [0.0, 0.0, 0.0], "r²SCAN+rVV10": [0.0, 0.0, 0.0], "optB88-vdW": [0.0, 0.0, 0.0], "RPBE": [0.0, 0.0, 0.0], "range": [0.0, 0.0, 0.0], "range_without_RPBE": [0.0, 0.0, 0.0]}}}, "in_rev-vdW-DF2": {"apart": {"AlH(CH3)2*": "Al to 4 Sc; C to 1 Sc (×2); H to 1 Sc", "AlH(CH3)*": "Al to 4 Sc; C to 1 Sc; H to 1 Sc; H to 2 Sc", "CH3*": "C to 3 Sc"}, "along_the_path": {"before": {"eV_against_the_top_on_the_structures_mesh": -0.06, "parting_Al1–C2_Å": 2.19, "bonded": "Al to 4 Sc; C to 2 Sc; H to 1 Sc (×2); H to 2 Sc"}, "top": {"eV_against_the_top_on_the_structures_mesh": 0.0, "parting_Al1–C2_Å": 2.61, "bonded": "Al to 4 Sc; C to 3 Sc; H to 2 Sc"}, "after": {"eV_against_the_top_on_the_structures_mesh": -0.54, "parting_Al1–C2_Å": 3.39, "bonded": "Al to 3 Sc; C to 3 Sc; H to 1 Sc; H to 3 Sc"}}, "at_the_top": {"bonds_to_the_slab_Å": {"Al1–Sc(l)": [2.81, 2.92, 3.04, 3.13], "C2–Sc(l)": [2.38, 2.49, 2.76], "H10–Sc(l)": [2.09, 2.09]}, "own_bonds_Å": {"C2–H4": 1.14, "C2–H5": 1.15, "Al1–C6": 1.99, "Al1–H10": 1.91}, "bader_charge_e": -1.93, "bader_charges_e": {"Al1": 0.63, "C2": -0.77, "C6": -0.71}, "work_function_eV": {"the_layer_alone": 3.72, "with_it": 3.77}, "wavenumbers_cm-1": "153i 74 86 87 140 161 186 211 287 324 480 584 598 608 636 645 901 1007 1168 1188 1317 1374 1398 1407 2361 2465 2929 2938 3001 3008", "structure_Å": "Al1 0.00 0.00 4.57; C2 -2.53 -0.53 4.22; H3 -2.38 -0.42 5.32; H4 -3.21 0.35 4.00; H5 -3.23 -1.45 4.19; C6 -0.03 -0.33 6.53; H7 0.99 -0.26 6.94; H8 -0.42 -1.33 6.78; H9 -0.65 0.42 7.06; H10 0.35 -1.73 3.86; Sc(l) 1.31 -0.85 2.23; Sc(l) -1.69 0.89 2.36; Sc(l) -1.46 -2.24 2.95; Sc(l) 1.11 2.32 2.96; Sc(l) -4.53 -0.79 2.34"}}, "notes": ["Past the top further bonds part, to give Al(CH3)* + CH3* + H*, so the path doesn't end at the equation's products."], "doubts": ["Some of these results are doubtful; see the notes after them."], "notes_on_the_results": {"doubts": ["AlH(CH3)2* had the program's warning on its electronic state: unconfirmed state.", "On PET-MAD 66 of 112 starts of AlH(CH3)2* broke up, so it may split as it lands. Its state is only the lowest that stayed whole.", "AlH(CH3)* has a moment in r²SCAN+rVV10 that differs from rev-vdW-DF2's by over 2 μB, so that energy may include the slab's own magnetism.", "In rev-vdW-DF2 3 of 5 starts of AlH(CH3)* didn't stay as they were. The lowest of those became Al(CH3)* + H*, 0.36 eV below the given state, which may be short-lived.", "CH3* has a moment in r²SCAN+rVV10 that differs from rev-vdW-DF2's by over 2 μB, so that energy may include the slab's own magnetism.", "The top had the program's warning on its electronic state: changed order, unfinished search.", "The layer alone has a moment in r²SCAN+rVV10 that differs from rev-vdW-DF2's by over 2 μB, so that energy may include the slab's own magnetism."]}, "run_times": ["a search for a fragment's layers with the learned potential PET-MAD (84 atoms): 1,214 s on 16 vCPUs (AMD EPYC).", "anneals by molecular dynamics, and relaxations with a learned potential, and not DFT (76 atoms): 94 s on one shared H100.", "relaxations with a learned potential, and not DFT (76 atoms): 1 s on one shared H100.", "rev-vdW-DF2 relaxation of a slab in our DFT code, 5 runs (76 atoms): 67 to 203 s each on 16 vCPUs (AMD EPYC).", "rev-vdW-DF2 single point on a slab in our DFT code, with a search for lower electronic states, 4 runs (76 to 86 atoms): 24 to 1,698 s each on 16 vCPUs (AMD EPYC, Intel Xeon).", "a search for a fragment's poses with the learned potential PET-MAD (86 atoms): 1,518 s on 16 vCPUs (Intel Xeon).", "a search for a step's saddles with the learned potential PET-MAD (86 atoms): 995 s on 16 vCPUs (AMD EPYC).", "rev-vdW-DF2 search for a saddle and its ends in our DFT code, with the learned potential PET-MAD choosing the steps (86 atoms): 1,697 s on 16 vCPUs (Intel Xeon).", "r²SCAN+rVV10 single point on a slab in our DFT code, with a search for lower electronic states, 4 runs (76 to 86 atoms): 164 to 8,216 s each on 16 vCPUs (Intel Xeon).", "optB88-vdW single point on a slab in our DFT code, with a search for lower electronic states, 2 runs (76 to 86 atoms): 37 to 48 s each on 16 vCPUs (AMD EPYC).", "RPBE single point on a slab in our DFT code, with a search for lower electronic states, 2 runs (76 to 86 atoms): 55 to 92 s each on 16 vCPUs (Intel Xeon).", "rev-vdW-DF2 force constants of an adsorbate by finite differences in our DFT code, 2 runs (86 atoms): 303 to 448 s each on 16 vCPUs (AMD EPYC)."]}